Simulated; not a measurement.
{"formula": "K2Th(BO3)2", "space_group": "R-3m", "property": "refractive index and optical absorption", "method": {"name": "r²SCAN by independent particles, moved to HSE06's gap, without excitons, local fields, phonons or spin–orbit coupling", "program": "dft", "known_error": "In our tests on 54 crystals with direct gaps over 1.2 eV, it missed the refractive index measured below the gap by 3% on average, while Abbe numbers were about a quarter too high, and absorption near the edge was often only half the measured."}, "notes": ["The remaining notes are on the crystal's structure and ground state.", "The gap in r²SCAN is typically 20 to 30% too narrow, by our tests."], "values": {"refractive_index_at_long_wavelengths": 1.67, "electronic_permittivity": 2.8, "refractive_index_at_589_nm": 1.69, "refractive_index_at_589_nm_by_polarisation": {"across c": 1.71, "along c": 1.65}, "birefringence_at_long_wavelengths": 0.061, "birefringence_at_589_nm": 0.065, "abbe_number": 56, "onset_of_direct_absorption_at_1_per_μm_eV": 6.99, "onset_above_band_gap_eV": 1.44, "onset_of_direct_absorption_at_10_per_μm_eV": 7.19, "direct_absorption_at_589_nm_per_μm": 0, "efficiency_of_an_ideal_solar_cell_0.5_μm_thick_by_direct_absorption_percent": 0.0}, "structure": {"cell": {"a": 5.514, "c": 18.418}, "sites": [["K", "6c", 0, 0, 0.2062], ["Th", "3a", 0, 0, 0], ["B", "6c", 0, 0, 0.4116], ["O", "18h", 0.1444, 0.8556, 0.5889]], "relaxed_in": "r²SCAN", "starting_structure": "a calculated one from the Alexandria database"}, "ground_state": {"method": "r²SCAN", "program": "dft", "energy_above_hull_meV_per_atom": 34, "magnetic_order": "none"}, "notes_on_the_results": {"notes": ["Every transition is moved up by 1.04 eV, which makes the least direct gap 5.56 eV, as in HSE06. That is also its band gap.", "The transition across r²SCAN's least direct gap, at Γ, is forbidden or nearly so: its Kane energy 2|p|²/m is under 0.01 eV. The first transition at that point whose mean Kane energy is 1 eV or more lies 1.62 eV higher.", "Direct absorption that is under 1 per μm, but can still matter in a thick piece, begins at the least direct gap of 5.56 eV.", "Some polarisation reaches 1 per μm at 6.97 eV, and at 7.14 eV all of them do, a spread of 0.16 eV. By axis, it is first reached at 6.97 eV across c and 7.14 eV along c.", "Up to 13 eV, the mean ε₂, smoothed by 0.1 eV, has peaks of 3.8 at 8.9 eV, 3.3 at 10.2 eV and 2.8 at 11.5 eV.", "The onsets share the error of HSE06's gap. In our tests on crystals other than halides to which it gave 4 to 6 eV, HSE06 missed 14 measured band gaps by 0.4 eV on average, nearly always too narrow, and 28 edges of absorption by as much, either way."]}, "run_times": {"this_property": ["HSE06 single point with band energies (11 atoms, 36 k-points, bands at 3 k-points): 9 s on 16 vCPUs (Intel Xeon).", "r²SCAN single point with independent-particle optics (11 atoms, 100 k-points, 83 bands, k·p interpolation between the k-points): 19 s on 4 vCPUs (Intel Xeon).", "r²SCAN single point with independent-particle optics (11 atoms, 100 k-points, 1 k-point for the optics, 34 empty bands): 7 s on 4 vCPUs (Intel Xeon).", "Together these used 4.1 vCPU-minutes."]}}